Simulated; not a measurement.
{"formula": "Sc3BC3", "space_group": "Cmcm", "property": "Bader charges", "method": {"name": "r²SCAN, with Bader's analysis of the density", "program": "our DFT code", "known_error": "In our tests on over 100 crystals, our DFT code's and VASP's mean charges of an element differed by 0.01 e in the median, and by about 0.3 e at most, in perchlorates, where our DFT code's match a calculation with all the electrons."}, "notes": ["Sites are numbered by element in the order of the structure's list, and are given only where an element's atoms differ by 0.05 e or more.", "A Bader charge is not an oxidation state: in a salt it's usually smaller, and in an alloy it also counts how the atoms share the space.", "Our own script averages the atoms' charges, and gives any maximum of the density on a bond between two like atoms of a non-metal or metalloid to those atoms.", "Electrons between the atoms, as in an electride, count as an atom's unless the density has a maximum there."], "values": {"mean_charges_e": {"Sc": 1.76, "B": 1.69, "C": -2.32}, "charges_of_unlike_sites_e": {"C1": -2.06, "C2": -2.45}, "mean_basin_volumes_Å3": {"Sc": 9.8, "B": 4.7, "C": 17.3}}, "structure": {"cell": {"a": 4.735, "b": 4.746, "c": 15.333}, "sites": [["Sc", "4c", 0, 0.0649, 0.25], ["Sc", "8f", 0, 0.4398, 0.6086], ["B", "4a", 0, 0, 0], ["C", "4c", 0, 0.5673, 0.25], ["C", "8f", 0, 0.0673, 0.0921]], "relaxed_in": "r²SCAN", "starting_structure": "a calculated one from the Open Quantum Materials Database"}, "ground_state": {"method": "r²SCAN", "program": "our DFT code", "energy_above_hull_meV_per_atom": 0, "magnetic_order": "none"}, "run_times": {"this_property": ["Our DFT code, r²SCAN single point with Bader charges (14 atoms, 512 k-points): 11 s on 16 vCPUs (AMD EPYC)."]}}